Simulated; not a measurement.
{"material": "amorphous Fe₇₈P₂₂", "nominal_atomic_percent": {"Fe": 78.0, "P": 22.0}, "how_its_cells_were_made": "The learned potential PET-OMat-S 1.0 cooled 4 melts of about 100 atoms (starting temperature 1500 to 1600 K) at 16 to 18 K/ps, with its pressure corrected to DFT's, to 45% of their starting temperature, and then to 300 K in a few ps. VASP, in r²SCAN at one k-point, with collinear spin from a ferromagnetic start, then relaxed each glass's atoms and volume at 0 K. So fast a quench leaves more disorder than a real glass has, and the composition may really crystallise or unmix.", "cell": "Number 1 of 3. One cell's values scatter about the glass's.", "atoms_in_the_cell": {"Fe": 78, "P": 22}, "structure": {"method": "A learned potential's quench, relaxed in r²SCAN by VASP.", "cubic_cell_side_angstrom": 10.563, "positions_angstrom": {"Fe": [[3.63, 10.51, 1.92], [0.15, 9.52, 7.0], [0.06, 3.08, 0.09], [5.81, 3.71, 2.38], [7.24, 0.24, 4.22], [9.42, 3.24, 5.18], [7.2, 1.0, 10.36], [3.8, 5.16, 2.88], [2.13, 6.83, 3.68], [9.52, 8.25, 1.19], [3.78, 7.02, 7.47], [8.05, 1.53, 6.32], [3.56, 3.05, 4.13], [6.78, 7.47, 0.93], [7.44, 3.97, 6.36], [9.97, 2.85, 2.47], [6.74, 4.77, 9.17], [9.96, 5.33, 1.42], [1.84, 8.36, 8.28], [7.15, 8.09, 5.13], [7.48, 2.01, 2.16], [5.99, 7.22, 9.12], [3.81, 2.78, 1.53], [6.03, 6.16, 2.9], [2.18, 4.73, 0.12], [3.58, 7.33, 9.97], [8.21, 8.14, 7.56], [9.06, 5.71, 5.85], [10.31, 6.74, 7.9], [0.72, 0.16, 2.56], [4.37, 7.87, 2.15], [9.56, 0.84, 0.58], [1.75, 8.47, 1.84], [10.09, 8.78, 9.26], [1.61, 4.04, 2.39], [8.7, 6.57, 10.02], [5.43, 2.07, 5.82], [4.25, 5.02, 8.89], [8.24, 3.34, 0.23], [8.5, 10.55, 8.22], [0.93, 7.16, 10.43], [5.43, 4.39, 4.76], [3.44, 4.72, 6.54], [6.85, 2.27, 8.34], [4.91, 5.53, 0.63], [5.11, 9.58, 4.49], [3.09, 0.58, 4.45], [9.01, 9.1, 3.54], [10.54, 5.18, 4.0], [8.16, 4.37, 3.23], [6.39, 10.21, 6.66], [0.01, 1.89, 7.08], [2.73, 9.65, 10.28], [2.52, 2.46, 6.32], [1.56, 6.82, 6.08], [4.19, 2.23, 8.02], [1.58, 3.1, 8.58], [4.28, 9.32, 8.31], [2.91, 8.94, 6.03], [7.54, 9.99, 1.67], [1.95, 5.77, 8.39], [0.98, 2.49, 4.45], [1.89, 1.51, 0.34], [9.32, 3.97, 8.04], [0.4, 0.56, 9.16], [4.37, 0.9, 10.01], [5.22, 1.47, 3.47], [5.78, 3.1, 10.52], [1.03, 9.17, 4.43], [5.36, 9.33, 0.26], [9.91, 7.83, 5.41], [6.06, 6.11, 6.81], [0.69, 4.4, 6.52], [4.24, 6.9, 4.88], [2.43, 0.41, 8.05], [9.93, 0.58, 4.81], [7.85, 9.01, 10.03], [8.45, 6.78, 3.15]], "P": [[6.27, 10.23, 8.87], [8.55, 9.79, 5.96], [2.14, 4.75, 4.68], [3.47, 3.08, 9.94], [7.1, 5.86, 4.83], [0.62, 9.79, 0.45], [2.27, 1.76, 2.7], [4.21, 0.37, 6.5], [5.4, 8.23, 6.54], [7.13, 2.61, 4.4], [0.11, 5.12, 9.66], [7.34, 5.26, 1.1], [9.1, 0.67, 2.76], [2.68, 6.47, 1.39], [3.1, 8.99, 3.64], [5.58, 1.05, 1.35], [5.46, 3.92, 7.3], [9.11, 1.95, 9.07], [8.05, 5.94, 7.87], [1.35, 0.49, 5.82], [6.51, 8.54, 3.0], [0.04, 7.44, 3.09]]}}, "density": {"method": "The volume that VASP's r²SCAN gave after the learned potential's quench.", "known_error": "Against 31 measured amorphous metals it was 3% high on average, and its root-mean-square error in a change was 9%.", "g_per_cm3": 7.1}}